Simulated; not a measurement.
{"formula": "VNiIrGa", "space_group": "I-4m2", "property": "electric field gradients and quadrupole couplings", "method": {"name": "r²SCAN", "program": "our DFT code", "known_error": "These runs use our DFT code's usual PAW data, as the ground state did."}, "notes": ["The gradients are for atoms at rest. Vzz is the tensor's principal value of largest size. A coupling is the size of eQVzz/h, for the isotope's tabulated quadrupole moment Q (Stone, IAEA, INDC(NDS)-0833, 2021).", "Spin–orbit coupling is left out, which can move the gradients at and beside Ir. In our tests it moved some heavy elements' by next to nothing, and Bi's in Bi₂Se₃ by over half.", "The gradients are those of the magnetic state, whose order, uneven filling of the orbitals or slight distortion can give a site a gradient or an asymmetry that the structure's symmetry forbids. Where it makes a site's atoms differ, the largest is given. An NQR line leaves out the hyperfine field of that order, which would split it.", "The remaining notes are on the crystal's structure and ground state.", "r²SCAN can give a metal moments that are too large, or that the real one lacks, and can choose the wrong order."], "caution": "Some of these results are doubtful; see the notes after them.", "values": {"sites": {"V": {"Vzz_1e21_V_per_m2": 2.49, "asymmetry": 0.0, "isotope": "51V", "quadrupole_coupling_size_MHz": 3.13, "highest_NQR_line_MHz": 0.671}, "Ni": {"Vzz_1e21_V_per_m2": -1.82, "asymmetry": 0.0, "isotope": "61Ni", "quadrupole_coupling_size_MHz": 7.12, "highest_NQR_line_MHz": 3.56}, "Ir": {"Vzz_1e21_V_per_m2": -3.34, "asymmetry": 0.0, "Vzz_axis": "along c", "isotope": "191Ir", "quadrupole_coupling_size_MHz": 65.8, "highest_NQR_line_MHz": 32.9}, "Ga": {"Vzz_1e21_V_per_m2": 2.79, "asymmetry": 0.0, "isotope": "69Ga", "quadrupole_coupling_size_MHz": 11.5, "highest_NQR_line_MHz": 5.76}}}, "structure": {"cell": {"a": 3.834, "c": 7.029}, "sites": [["V", "2a", 0, 0, 0], ["Ni", "2c", 0, 0.5, 0.25], ["Ir", "2d", 0, 0.5, 0.75], ["Ga", "2b", 0, 0, 0.5]], "relaxed_in": "r²SCAN", "starting_structure": "a calculated one from the Alexandria database"}, "ground_state": {"method": "r²SCAN", "program": "our DFT code", "energy_above_hull_meV_per_atom": 28, "magnetic_order": "ferromagnetic"}, "notes_on_the_results": {"notes": ["By Löwdin's projections in our DFT code, Ir's d orbitals hold 8.04 electrons, and dxy + dx²−y² − (dxz + dyz)/2 − dz² is +0.01, with z along the axis of Vzz. These counts move charge from anions to cations, so they compare only between sites with like neighbours, and to about 0.03 electron. A positive imbalance makes Vzz more positive, but uneven p orbitals, which aren't counted, often outweigh it.", "The gradient at Ir is less sure than the known error says.", "The gradient at Ni is less sure than the known error says. In our repeats of gradients over 0.3 × 10²¹ V/m² that passed our other checks, our DFT code's and VASP's sizes differed by over a quarter at 17 of 48 sites of Ni, against 4% of the sites of most other elements.", "At V, Ni and Ga, a coarser mesh of k-points may change the gradient by up to a quarter, or by 0.04 × 10²¹ V/m² where it is small."]}, "run_times": {"this_property": ["Our DFT code, r²SCAN single point with electric field gradients (4 atoms, 21,296 k-points, spin-polarised): 89 s on 16 vCPUs (Intel Xeon).", "Our DFT code, r²SCAN single point with electric field gradients on a coarser k-mesh as a check (4 atoms, 7,776 k-points, spin-polarised): 3.9 min on 4 vCPUs (Intel Xeon).", "Our DFT code, r²SCAN single point (4 atoms, 4,608 k-points, spin-polarised): 2.0 min on 4 vCPUs (AMD EPYC).", "Together these used 47 vCPU-minutes."]}}